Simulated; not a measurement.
{"formula": "SrZn2MnF8", "space_group": "I-4", "property": "relaxed structure and formation energy", "method": {"name": "r²SCAN+U (U = 1.7 eV on Mn)", "program": "dft", "known_error": "On oxides and halides with a U in our tests, it missed measured formation enthalpies by 0.03 eV per atom and volumes by 1% on average. Its competing phases and elements may have used any of our builds. Put on one zero, their energies agreed within 0.13 meV per atom in nine of ten, but about one magnetic run in fifty ended in another state."}, "notes": ["A learned potential took the relaxation's first steps, and DFT finished it. No distortion of lower symmetry was looked for, except any that an order of spins or orbitals brings, so the crystal may be unstable against one.", "The hull is built from a list of measured and predicted phases of these elements, in the same method. Most of those were relaxed by a learned potential and then loosely by DFT, which in a few left the potential's cell as it was.", "The energies of the metals with a U, and of O₂, F₂ and Cl₂, each have a shift that is fitted to measured formation enthalpies.", "In our tests on fluorides of Cr and Co, the method favoured the metal's higher valence by about 0.2 eV per metal atom, which bears on the energy above the hull.", "A label such as Zn1 counts that element's sites, in the structure's order.", "The formation energy is relative to fcc Sr (ferromagnetic in r²SCAN, unlike the real metal; the moments lower that metal by about 8 meV per Sr atom), hcp Zn, Mn's fitted energy and F₂'s fitted energy.", "Our list of phases has no other structure of this formula, so none was compared.", "In our tests on five chlorides and bromides, the gap in r²SCAN with a U was up to 1.5 eV too narrow. We have tested no fluoride, whose gap may be several eV too narrow.", "r²SCAN+U can choose the wrong magnetic order, or give one to a crystal that really has none."], "caution": "Some of these results are doubtful; see the notes after them.", "values": {"formation_energy_eV_per_atom": -3.061, "energy_above_hull_meV_per_atom": 44, "band_gap_eV": 4.05, "gap_is_direct": false, "least_direct_gap_eV": 4.18, "density_g_per_cm3": 4.57, "volume_Å3_per_atom": 12.88, "magnetic_order": "ferromagnetic", "kind_of_order_is_decided_in_this_method": false, "net_moment_μB_per_formula_unit": 5.0, "dimensions_of_bonding": 3, "is_polar": false, "nearest_neighbours_Å": {"Zn–F": 1.92, "Mn–F": 2.24, "Sr–F": 2.42}, "neighbours": {"Sr": "8 F (4 at 2.42 and 4 at 2.49 Å) [SrF₈ triangular dodecahedron]", "Zn1": "4 F at 1.92 Å [ZnF₄ tetrahedron, angles 107 to 115°]", "Zn2": "4 F at 1.93 Å [ZnF₄ tetrahedron, angles 102 to 125°]", "Mn": "8 F (4 at 2.24 and 4 at 2.31 Å) [MnF₈ triangular dodecahedron]", "F1": "1 Zn at 1.92 Å, 1 Mn at 2.31 Å and 1 Sr at 2.42 Å", "F2": "1 Zn at 1.93 Å, 1 Mn at 2.24 Å and 1 Sr at 2.49 Å"}, "shortest_distances_of_other_pairs_Å": {"Sr–Zn": 3.73, "Zn–Mn": 3.73, "Sr–Mn": 3.83, "Zn–Zn": 3.83}, "lowest_mixture_of_other_formulas": [{"formula": "ZnF2", "space_group": "P4_2/mnm", "share_of_atoms": 0.5, "formation_energy_eV_per_atom": -2.605, "structure_is_from": "the Materials Project"}, {"formula": "MnF2", "space_group": "P4_2/mnm", "share_of_atoms": 0.25, "formation_energy_eV_per_atom": -2.953, "structure_is_from": "the Materials Project"}, {"formula": "SrF2", "space_group": "Fm-3m", "share_of_atoms": 0.25, "formation_energy_eV_per_atom": -4.254, "structure_is_from": "the Materials Project"}], "energy_above_that_mixture_meV_per_atom": 44}, "structure": {"cell": {"a": 5.276, "c": 11.105}, "sites": [["Sr", "2a", 0, 0, 0], ["Zn", "2b", 0, 0, 0.5], ["Zn", "2c", 0, 0.5, 0.25], ["Mn", "2d", 0, 0.5, 0.75], ["F", "8g", 0.1612, 0.2614, 0.5934], ["F", "8g", 0.1925, 0.7601, 0.1695]], "relaxed_in": "r²SCAN+U (U = 1.7 eV on Mn)", "before_relaxation": {"source": "a calculated one from the Alexandria database", "space_group": "I-4", "cell": {"a": 5.362, "c": 11.329}, "sites": [["Sr", "2a", 0, 0, 0], ["Zn", "2b", 0, 0, 0.5], ["Zn", "2c", 0, 0.5, 0.25], ["Mn", "2d", 0, 0.5, 0.75], ["F", "8g", 0.1604, 0.2644, 0.5915], ["F", "8g", 0.1906, 0.7643, 0.1713]]}}, "notes_on_the_results": {"notes": ["Another state ties with parallel spins, which are shown by convention.", "The lowest orders that were compared lie within 1 meV per magnetic atom of each other, so in this method the crystal would order only below about 10 K, if at all, unless other pairs of spins couple more strongly.", "Through its 8 F, Sr shares edges with 4 Mn, and corners with 8 Zn. Through its 4 F, each Zn shares corners with 4 Sr and 4 Mn. Through its 8 F, Mn shares edges with 4 Sr, and corners with 8 Zn.", "The magnetic order is undecided, since the lowest states are too close to rank with confidence.", "The gap depends on the order: in r²SCAN+U and on the same k-points, another state, with opposed spins and no net moment, has a gap that is 0.20 eV wider.", "Occupations of the d shells' natural orbitals, out of 1 for each spin, with U = 1.7 eV on Mn: Mn, majority 1.00 × 5 and minority 0.05, 0.04 × 2, 0.03, 0.02.", "The band gap is indirect, from a point near k = (0.04, 0.44, 0.08) to Γ. Both edges of the gap belong to the majority spin. The least direct gap within one spin lies at Γ. Here k is in the reciprocal axes of the conventional cell."]}, "run_times": {"relaxation_and_ground_state": ["The learned potential PET-OMat, first guess at the structure, which DFT may not use (12 atoms): 8 s on 4 vCPUs (AMD EPYC).", "r²SCAN+U single point, 7 runs (spin-polarised): from 11 s (12 atoms, 36 k-points, light settings) to 32 s (12 atoms, 256 k-points) on 4 vCPUs (AMD EPYC), summing to 2.3 min.", "r²SCAN+U single point, 2 runs (24 atoms, spin-polarised): 11 s (32 k-points, light settings) and 41 s (128 k-points) on 16 vCPUs (AMD EPYC).", "r²SCAN+U relaxation (12 atoms, 75 k-points, spin-polarised, 6 steps): 10 s on 16 vCPUs (AMD EPYC).", "r²SCAN+U single point with band energies, 2 runs (12 atoms, 256 k-points, spin-polarised): 18 s (bands at 26 k-points) and 22 s (bands at 80 k-points) on 16 vCPUs (AMD EPYC).", "Together these used 37 vCPU-minutes."]}}